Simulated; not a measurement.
{"formula": "Na2CaUCl8", "space_group": "P2/m", "property": "band gap", "method": {"name": "HSE06, without phonons or spin–orbit coupling", "program": "dft", "known_error": "We have no test on such magnets, and in our tests on four magnetic dioxides of actinides HSE06 missed the measured gap by 0.3 eV on average."}, "notes": ["The least direct gap is taken within one spin.", "Spin–orbit coupling, which is left out, splits a partly filled f shell, and may change this gap markedly.", "Coordinates of k are in the reciprocal axes of the conventional cell.", "The remaining notes are on the crystal's structure and ground state.", "The ground state's moments on uranium are the spins alone, without the orbital moments that spin–orbit coupling brings. The real moments on uranium, and their order, may be quite different, or they may vanish.", "r²SCAN+U can choose the wrong magnetic order, or give one to a crystal that really has none."], "caution": "The crystal's structure or ground state is in some doubt; see the notes after the results.", "values": {"band_gap_eV": 3.23, "gap_type": "indirect, but nearly direct", "valence_top_at": "zone-boundary point k = (0.5, 0, −0.5)", "conduction_bottom_at": "zone-boundary point k = (0, 0, 0.5)", "least_direct_gap_eV": 3.26, "least_direct_gap_at": "zone-boundary point k = (0, 0, 0.5)", "band_gap_with_spin_orbit_eV": null, "sizes_of_the_largest_moments_within_atomic_spheres_μB": {"U": 1.87}}, "structure": {"cell": {"a": 6.322, "b": 8.321, "c": 6.528, "beta": 92.77}, "sites": [["Na", "2i", 0, 0.2343, 0], ["Ca", "1g", 0.5, 0, 0.5], ["U", "1h", 0.5, 0.5, 0.5], ["Cl", "2m", 0.2336, 0, 0.1793], ["Cl", "2n", 0.2339, 0.5, 0.1799], ["Cl", "4o", 0.2777, 0.2649, 0.6608]], "relaxed_in": "r²SCAN+U (U = 1 eV on uranium)", "starting_structure": "a calculated one from the Alexandria database"}, "ground_state": {"method": "r²SCAN+U", "program": "dft", "energy_above_hull_meV_per_atom": 32, "band_gap_eV": 1.85, "band_gap_with_spin_orbit_eV": 1.74, "magnetic_order": "ferromagnetic", "kind_of_order_is_decided_in_this_method": false}, "notes_on_the_results": {"notes": ["Both edges belong to the majority spin.", "HSE06 with spin–orbit coupling isn't set up here for magnets. The change that the coupling makes in r²SCAN+U would leave a gap of 3.12 eV, but what it does to this partly filled shell there needn't hold in HSE06.", "The remaining notes are on the crystal's structure and ground state.", "The magnetic order is undecided, since the lowest states are too close to rank with confidence."]}, "run_times": {"this_property": ["HSE06 single point with band energies, 2 runs (12 atoms, 24 k-points, bands at 5 k-points, spin-polarised): 4.1 to 8.4 min each on 16 vCPUs (Intel Xeon).", "PBEsol+U single point, 2 runs (12 atoms, 8 k-points, spin-polarised): 7 to 73 s each on 4 vCPUs (AMD EPYC).", "PBEsol+U search for the lowest filling of the orbitals (12 atoms, 8 k-points, spin-polarised, light settings): 84 s on 4 vCPUs (AMD EPYC).", "Together these used 3.5 vCPU-hours."]}}